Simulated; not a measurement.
{"formula": "BaGe2P2", "space_group": "P4_2mc", "property": "point defect", "of": {"defect": "N on P's site"}, "method": {"name": "r²SCAN supercell at one k-point, searched from several starting structures in PBEsol, corrected for its size, and set against HSE06's band edges", "program": "VASP 6.6.1, with our DFT code for the band edges and the permittivity, and pydefect 0.10.1 for the correction", "known_error": "This sort of defect wasn't checked systematically, but donors' levels deeper than 0.1 eV were 0.4 eV from measured ones on average, and anion vacancies' 0.6 eV; formation energies were 0.5 eV off for Schottky and Frenkel pairs, nearly all in halides, and a like calculation of neutral oxygen vacancies was 0.8 eV off."}, "notes": ["Charges from +2 to −2 were calculated, in a supercell of 60 atoms whose images lie 10.8 Å apart. There, at one mean-value k-point, away from Γ, VASP relaxed 14 defect structures with PBEsol, and then, with r²SCAN, the best at each charge that the defect held. A relaxation stops, often at its first step in the second functional, once it is predicted to gain under 4 meV more in the first or 8 meV in the second, and that gain is counted. One that runs out of steps may have up to 50 meV left. The size correction (after Kumagai and Oba) uses a static permittivity of 16.9 to 19.1 by axis.", "N₂ is taken as no richer than at 1000 K and 1 bar, and all else is at 0 K.", "An electron that might trap itself beside it wasn't sought. Only the nearest neighbours are listed, so longer bonds may be left out."], "caution": "Some of these results are doubtful; see the notes after them.", "values": {"host_band_gap_eV": 1.25, "stable_charges": [0], "transition_levels": [], "formation_energy_with_fermi_level_at_valence_band_top_eV": {"0": 1.52}, "formation_energy_with_fermi_level_in_mid_gap_eV": 1.52, "growth_for_these_energies": {"favours_the_defect": "most", "chemical_potentials_from_elements_at_0_K_eV": {"N": -1.04, "P": -0.51}, "in_equilibrium_with": ["elemental Ge", "solid Ba₂GeP₂ from the Materials Project", "solid BaP₂N₄ from the Materials Project"]}}, "structure": {"cell": {"a": 7.66, "c": 8.54}, "sites": [["Ba", "2a", 0, 0, 0], ["Ba", "2c", 0, 0.5, 0.0287], ["Ge", "4e", 0.1666, 0.5, 0.6174], ["Ge", "4e", 0.3321, 0.5, 0.369], ["P", "8f", 0.2349, 0.2503, 0.7588]], "relaxed_in": "r²SCAN", "starting_structure": "a measured one from the Crystallography Open Database"}, "ground_state": {"method": "r²SCAN", "program": "our DFT code", "energy_above_hull_meV_per_atom": 0, "magnetic_order": "none"}, "notes_on_the_results": {"notes": ["Aligned by the mean electrostatic potential, HSE06's valence-band top lies 0.25 eV below r²SCAN's, and its conduction-band bottom 0.20 eV above r²SCAN's, whose gap is 0.80 eV with the supercell's settings. Unless it is said below, a deep level stays put while those edges move, so its depth changes by that edge's shift.", "The defect is neutral at every Fermi level, with no level in the gap.", "At a charge of 0, it has 2 Ge at 1.90 Å, where P had 2 Ge at 2.32 Å, and lies 0.3 Å off the site.", "With the Fermi level at the valence-band top, the formation energy is 2.87 eV at a charge of +2 and 2.98 eV at +1. By these runs those charges are never stable, and in a larger cell the defect may not keep them.", "The remaining notes are on the crystal's structure and ground state.", "At its size, the gap in r²SCAN is typically 20 to 40% too narrow, by our tests, and can be under half the real one."]}, "run_times": {"this_property": ["Our DFT code, r²SCAN single point (20 atoms, 3×3×3 k-mesh): 14 s on 4 vCPUs (AMD EPYC).", "Our DFT code, HSE06 single point with band energies (20 atoms, 32 k-points, bands at 2 k-points): 2.1 min on 32 vCPUs (AMD EPYC).", "Our DFT code, r²SCAN single point with band energies (20 atoms, 54 k-points, bands at 4 k-points): 35 s on 4 vCPUs (AMD EPYC).", "Our DFT code, r²SCAN DFPT Γ-point phonons, permittivity and Born charges with their ground state (20 atoms, 48 k-points, 192-point k-mesh for the density and further k-points of its own for the field's response): 12 min on 4 vCPUs (Intel Xeon 6975P-C).", "pydefect, finite-size charge corrections, 15 runs: 2 to 4 s each on 4 vCPUs (Intel Xeon), summing to 35 s.", "Its runs, timed or not, include those on the perfect crystal, and any on an element, but not those behind its hull of competing phases."]}}